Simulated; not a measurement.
{"formula": "MnS", "space_group": "Fm-3m", "property": "relaxed structure and ground state", "method": {"name": "PBE+U (U = 3.9 eV on Mn)", "program": "dft", "in_general": "The crystal is relaxed with density functional theory in a plane-wave PAW code, using PBE+U, with spin. That is PBE, a GGA functional, with Dudarev's U of 2.4 eV on V, 2.8 eV on Cr, 3.9 eV on Mn, 3.5 eV on Fe, 3.32 eV on Co, 6.2 eV on Ni, 4.38 eV on Mo and 6.2 eV on W. DFT starts from a learned potential's guess (PET-MAD or PET-OMat) where that lies near the starting structure, and from the starting structure too where the guess goes far. A few collinear magnetic orders are tried wherever a moment survives, and the relaxation keeps the starting symmetry unless such an order, or an order of the orbitals, lowers it. All this is at 0 K, for perfectly ordered crystals, without zero-point energy, spin–orbit coupling or long-range dispersion forces. Each U acts on the metal's d orbitals, made orthogonal to its neighbours' orbitals. The values are those that Wang et al. use (2021, Sci. Rep. 11, 15496), but we refitted V's, Cr's and Fe's to measured enthalpies, since theirs act on other orbitals and are too strong on these. With a U the d electrons can settle in several states, so the DFT code searches for the lowest within the cell. Where its orbitals have less symmetry than the crystal, the atoms are free to follow.", "caveats": ["The U was chosen for oxides and halides. In our tests with r²SCAN and its own U on 17 magnetic insulators of Cr to Ni with S, Se or Te, the gaps missed the measured ones by 0.6 eV on average with that U, and by 0.7 without. Those of Cr and Mn stayed too narrow, and those of FePS₃, La₂Co₂O₃Se₂ and NiS₂ became about 1 eV too wide. It also gave gaps of about 1.5 eV to NiS, which is probably a metal (Panda et al., arXiv:1311.7443), and to FeS as it relaxed from NiS's structure, though its real form has 0.04 (quoted by Ricci and Bousquet, arXiv:1511.01327).", "The reference energies of O₂, F₂, Cl₂ and each metal with a U, and most values of U, were fitted to measured formation enthalpies, which may have included this crystal's."]}, "notes": ["The U was chosen for oxides and halides. In our tests with r²SCAN and its own U on 17 magnetic insulators of Cr to Ni with S, Se or Te, the gaps missed the measured ones by 0.6 eV on average with that U, and by 0.7 without. Those of Cr and Mn stayed too narrow, and those of FePS₃, La₂Co₂O₃Se₂ and NiS₂ became about 1 eV too wide. It also gave gaps of about 1.5 eV to NiS, which is probably a metal (Panda et al., arXiv:1311.7443), and to FeS as it relaxed from NiS's structure, though its real form has 0.04 (quoted by Ricci and Bousquet, arXiv:1511.01327)."], "caution": "Some of these results are doubtful; see the notes after them.", "structure": {"cell": {"a": 5.277}, "sites": [["Mn", "4a", 0, 0, 0], ["S", "4b", 0.5, 0.5, 0.5]], "relaxed_in": "PBE+U (U = 3.9 eV on Mn)", "starting_structure": "a measured one from the Crystallography Open Database", "before_relaxation": {"space_group": "Fm-3m", "cell": {"a": 5.224}, "sites": [["Mn", "4a", 0, 0, 0], ["S", "4b", 0.5, 0.5, 0.5]]}}, "values": {"volume_Å3_per_atom": 18.37, "density_g_per_cm3": 3.93, "formation_energy_eV_per_atom": -0.958, "band_gap_eV": 2.23, "least_direct_gap_eV": 2.72, "magnetic_order": "antiferromagnetic", "net_spin_moment_μB_per_formula_unit": 0.0, "largest_atomic_spin_moment_μB": 4.45}, "measured": ["Measured at an unlisted temperature: a = 5.224 Å (Wyckoff, Crystal Structures, volume 1, 1963; COD 9008675). The relaxed volume is 3.1% larger."], "notes_on_the_results": {"notes": ["Relaxed MnS: space group Fm-3m, 2 atoms in the primitive cell, 18.37 Å³ per atom, 3.93 g/cm³", "Neighbours: Mn has 6 S at 2.64 Å [MnS₆ octahedron]. S has 6 Mn at 2.64 Å. The shortest Mn–Mn distance is 3.73 Å.", "DFT ends in this structure both from the starting structure and from a learned potential's guess.", "Formation energy: −0.958 eV per atom, from Mn's fitted energy and orthorhombic S₈ (space group Fddd).", "Magnetism: antiferromagnetic, with no net moment. Spins are opposed in half of the Mn–Mn pairs at 3.73 Å and in all at 5.28 Å. The spins form alternating (111) layers, 3.0 Å apart. The pairs that S bridges at over 140° are Mn–S–Mn at 5.28 Å (180°), all opposed. The moments within atomic spheres, whose radii are about 0.4 of each atom's shortest bond and so grow with it, are Mn ±4.45 μB.", "This is the lowest state found from five collinear starts. On the structure relaxed from parallel spins, rougher runs with fewer k-points give the states these energies in meV per Mn, by the share of Mn–Mn pairs that are opposed: this order (half at 3.75 Å and all at 5.31 Å), −42; 2/3 at 3.75 Å and 1/3 at 5.31 Å, −29; 1/3 at 3.75 Å and 1/3 at 5.31 Å, −25; 2/3 at 3.75 Å and none at 5.31 Å, −14.7; parallel, 0. With each relaxed and with the full k-points, this state lies 44 meV per Mn below parallel spins.", "This order strains the crystal by up to 0.4%, which is averaged out in the structure above.", "Occupations of the d shells' natural orbitals, out of 1 for each spin, with U = 3.9 eV on Mn: Mn, majority 1.00 × 3, 0.99 × 2 and minority 0.11 × 2, 0.02 × 3.", "Band gap (PBE+U): 2.23 eV, indirect. The least direct gap is 2.72 eV. That is in the zone of the magnetic cell, which is twice as large as the crystal's primitive cell and folds its bands.", "The formation energy rests on energies that were fitted to oxides and halides. In our tests in r²SCAN+U such fitted energies missed the enthalpies of 11 chalcogenides and nitrides of Ti, Cr, Mn, Ce and uranium by 0.05 eV per atom on average. Several other such compounds missed by 0.25 to 0.8, and crystals like those get no formation energy here."], "on_the_method": {"caveats": ["The formation energy rests on energies that were fitted to oxides and halides. In our tests in r²SCAN+U such fitted energies missed the enthalpies of 11 chalcogenides and nitrides of Ti, Cr, Mn, Ce and uranium by 0.05 eV per atom on average."]}}, "run_times": {"this_calculation": ["PBE+U single point, 14 runs (spin-polarised): from 2 s (2 atoms, 7×7×7 k-mesh) to 5 s (4 atoms, 500 k-points) on 4 vCPUs, summing to 44 s.", "PBE+U search for the lowest filling of the orbitals (2 atoms, 5×5×5 k-mesh, spin-polarised, light settings): 1 s on 4 vCPUs (Intel Xeon).", "PBE+U relaxation, 4 runs (spin-polarised): from 3 s (2 atoms, 6×6×6 k-mesh, 3 steps) to 11 s (2 atoms, 14×14×14 k-mesh, 6 steps) on 4 vCPUs, summing to 25 s.", "PBE+U single point with band energies, 2 runs (4 atoms, 500 k-points, spin-polarised): 4 s (bands at 8 k-points) and 6 s (bands at 99 k-points) on 4 vCPUs (Intel Xeon).", "Together these used 5.3 vCPU-minutes."]}}